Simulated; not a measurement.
{"formula": "Na2Co(HPO3)2", "space_group": "P2_12_12_1", "property": "piezoelectric response", "method": {"name": "r²SCAN+U (U = 2.3 eV on Co), from the Berry phases and stresses of strained cells, the Born charges and the vibrations at Γ, at 0 K, with those charges from Berry phases, and with the electronic permittivity in HSE06, in its magnetic order", "program": "dft", "known_error": "In our tests of r²SCAN on three crystals like wurtzite, d₃₃ was 2 to 20% from the measured one, and a soft crystal's coefficients, or those whose electrons' and atoms' parts largely cancel, can be much further off; none of those tests was on a magnet."}, "notes": ["Perturbation theory here doesn't take r²SCAN with spin, so the electronic permittivity, on which k² and g rest in part, is HSE06's. In our tests HSE06's electronic permittivity was 5% below the measured one in MnO, and 7 to 25% below PBEsol+U's in four oxides. The H nuclei's zero-point motion is left out, and can change the response greatly where a hydrogen bond is short or a group of atoms turns easily.", "The coefficients are the independent ones of one domain, in Voigt's notation, with x along a and y in the plane of a and b. e is for a held strain, and d for a free crystal. Both change sign in the inverted crystal.", "The remaining notes are on the crystal's structure and ground state.", "In our tests on oxides, the gap in r²SCAN with a U missed measured ones by 0.5 eV on average, and was about as often too wide as too narrow.", "r²SCAN+U can choose the wrong magnetic order, or give one to a crystal that really has none.", "With a U, an order of the d orbitals can distort a crystal far more than it really does."], "caution": "Some of these results are doubtful; see the notes after them.", "structure": {"cell": {"a": 5.398, "b": 9.114, "c": 12.054}, "sites": [["Na", "4a", 0.2294, 0.0252, 0.4043], ["Na", "4a", 0.2472, 0.4236, 0.2815], ["Co", "4a", 0.2452, 0.1152, 0.1616], ["H", "4a", 0.2408, 0.753, 0.4213], ["H", "4a", 0.2491, 0.7626, 0.0676], ["P", "4a", 0.2348, 0.2501, 0.6838], ["P", "4a", 0.2454, 0.6237, 0.4839], ["O", "4a", 0.0088, 0.5392, 0.4559], ["O", "4a", 0.0178, 0.8203, 0.7943], ["O", "4a", 0.0271, 0.4624, 0.9451], ["O", "4a", 0.0477, 0.6529, 0.2183], ["O", "4a", 0.2403, 0.3305, 0.1055], ["O", "4a", 0.2467, 0.9044, 0.2323]], "relaxed_in": "r²SCAN+U (U = 2.3 eV on Co)", "starting_structure": "a measured one from the Crystallography Open Database"}, "values": {"largest_longitudinal_e_C_per_m2": 0.04, "largest_longitudinal_d_pC_per_N": 0.8, "largest_shear_d_pC_per_N": 2.1, "size_of_hydrostatic_d_pC_per_N": 0.0, "largest_longitudinal_g_mV_m_per_N": 12.6, "largest_thickness_coupling_k2_percent": 0.0, "largest_shear_thickness_coupling_k2_percent": 0.2, "largest_clamped_film_e31f_C_per_m2": 0.07, "largest_harvesting_figure_GPa": 0.06, "e_C_per_m2": {"e14": 0.06, "e25": 0.04, "e36": 0.0}, "d_pC_per_N": {"d14": 2.1, "d25": 2.0, "d36": -0.1}, "elastic_constants_GPa": {"C11": 141, "C12": 40.3, "C13": 32.9, "C22": 101, "C23": 33.5, "C33": 75.6, "C44": 30.5, "C55": 21.3, "C66": 33.6}}, "ground_state": {"method": "r²SCAN+U", "program": "dft", "energy_above_hull_meV_per_atom": 12, "magnetic_order": "antiferromagnetic"}, "notes_on_the_results": {"notes": ["The longitudinal e is largest in size along (x, y, z) = (0.58, 0.58, 0.58), at +0.04 C/m². Of that, −0.02 comes from the electrons with the atoms held, and +0.06 from the atoms' shifts, to which the vibration at 206 cm⁻¹ (51% O and 32% Na, by kinetic energy) gives +0.04.", "A plate's most nearly longitudinal thickness vibration has a coupling k² of under 0.1%, however the plate is cut. A shear thickness vibration's k² is up to 0.2%, with the normal along (x, y, z) = (0.71, 0.71, 0.00). Its motion is along (x, y, z) = (0.00, 0.00, 1.00), with an e of 0.05 C/m² in size and a stiffness at zero field of 25.9 GPa. The static permittivity along that normal is 8.1.", "In a film that its substrate holds in the plane, the transverse coefficient e₃₁,f, which is the charge on its faces for a stretch in the plane, is up to 0.07 C/m² in size, with the film's normal along (x, y, z) = (0.91, 0.23, 0.33). With that normal, e₃₁,f is −0.07 C/m² for a stretch along (x, y, z) = (−0.09, −0.69, 0.71), against +0.04 for one across that. Of the −0.07, +0.02 comes from the electrons with the atoms held, and −0.09 from the atoms' shifts, to which the vibration at 241 cm⁻¹ (38% Na, 30% O and 21% Co, by kinetic energy) gives −0.08. The harvesting figure e₃₁,f²/ε is up to 0.06 GPa, with the normal along (x, y, z) = (0.82, 0.33, 0.48), where e₃₁,f is 0.06 C/m² in size and the film's relative permittivity is 8.1.", "In size, the largest longitudinal d is 0.8 pC/N, along (x, y, z) = (0.58, 0.58, 0.58). The largest voltage coefficient g of a plate with electrodes on its faces, which is d over the free crystal's permittivity, both along its normal, is 12.6 mV m/N, along (x, y, z) = (0.51, 0.58, 0.64). The largest shear coefficient of any cut is 2.1 pC/N in size, with the field along a, and the shear in the plane normal to the field. The crystal isn't polar, so an equal pressure on all sides gives no polarisation.", "No total e here reaches 0.1 C/m², and two programs' values can differ by 0.02 C/m², so e and the figures that follow from it are rough.", "A comparison in PBEsol, with a U of 3.32 eV on Co, on the crystal relaxed again, gave no result. One of its runs stopped before its end. That relaxation, and any run in PBEsol with phonons or Berry phases, count in this record's times, but not in its values.", "The remaining notes are on the crystal's structure and ground state.", "The crystal's relaxation began in space group Pnma with 52 atoms in the primitive cell, and didn't keep that symmetry.", "The lowest calculated mixture of competing phases rests on the fitted energy of Co, with which that metal's compounds are usually off by 0.1 eV for each of its atoms, and seldom by over 0.3. Alloys and other metal-rich compounds of Co are left out in r²SCAN+U, and one of them might lower the mixture."]}, "run_times": {"this_property": ["r²SCAN+U finite-difference Γ-point phonons with their ground state (52 atoms, 24 k-points, spin-polarised): 3.6 h on 16 vCPUs (Intel Xeon).", "r²SCAN+U single point with Berry-phase polarisation, 86 runs (52 atoms, 30 k-points, spin-polarised): 35 s to 2.8 min each on 16 vCPUs (Intel Xeon), summing to 2.2 h.", "HSE06 single point (52 atoms, 4 k-points, spin-polarised): 21 min on 16 vCPUs (Intel Xeon).", "HSE06 DFPT permittivity and Born charges with their ground state (52 atoms, 4 k-points, further k-points of its own for the field's response, spin-polarised): 15 min on 32 vCPUs (Intel Xeon).", "PBEsol+U single point, 3 runs (52 atoms, spin-polarised): from 45 s (24 k-points) to 88 s (60 k-points) on 16 vCPUs (Intel Xeon), summing to 3.0 min.", "PBEsol+U search for the lowest filling of the orbitals (52 atoms, 4 k-points, spin-polarised, light settings): 21 min on 4 vCPUs (Intel Xeon).", "PBEsol+U relaxation (52 atoms, 24 k-points, spin-polarised, 6 steps): 1.9 min on 16 vCPUs (Intel Xeon).", "PBEsol+U single point with band energies, 2 runs (52 atoms, 60 k-points, spin-polarised): 2.5 min (bands at 54 k-points) and 3.2 min (bands at 47 k-points) on 16 vCPUs (Intel Xeon).", "PBEsol+U DFPT Γ-point phonons, permittivity and Born charges with their ground state, unfinished (52 atoms, 24 k-points, spin-polarised): 2.1 h on 16 vCPUs (Intel Xeon).", "Together these used 142 vCPU-hours."]}}